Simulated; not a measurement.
{"formula": "Zr5ZnSb3", "space_group": "P6_3/mcm", "property": "plasma frequency and Fermi velocity", "method": {"name": "r²SCAN", "program": "The DFT code and BoltzTraP2 26.3.1", "known_error": "In our tests on 28 metals, its plasma frequencies missed the measured ones by 13% in the median and were mostly too high, most of all in the magnets Fe and FeSn, at 1.7 and 2.6 times the measured."}, "notes": ["BoltzTraP2 interpolated the bands from 768 irreducible k-points. The sums over the Fermi surface are at 300 K, without spin–orbit coupling. The plasma frequency is Drude's, unscreened. All electrons are taken to have one mean free path λ, which isn't calculated. Correlations that make electrons heavier are left out."], "structure": {"cell": {"a": 8.635, "c": 5.847}, "sites": [["Zr", "4d", "1/3", "2/3", 0], ["Zr", "6g", 0.2677, 0, 0.25], ["Zn", "2b", 0, 0, 0], ["Sb", "6g", 0.6148, 0, 0.25]], "relaxed_in": "r²SCAN", "starting_structure": "a calculated one from the Materials Project"}, "values": {"plasma_frequency_eV": 2.46, "rms_fermi_velocity_1e5_m_per_s": 3.4, "resistivity_times_mean_free_path_1e-16_ohm_m2": 30.1, "lowest_plasma_frequency_eV": 2.43, "highest_plasma_frequency_eV": 2.52, "resistivity_times_mean_free_path_along_best_axis_1e-16_ohm_m2": 29.9, "resistivity_times_mean_free_path_along_worst_axis_1e-16_ohm_m2": 30.5}, "ground_state": {"method": "r²SCAN", "program": "dft", "energy_above_hull_meV_per_atom": 0, "magnetic_order": "none"}, "notes_on_the_results": {"notes": ["The plasma frequency is 2.43 eV in the ab plane and 2.52 along c, with a root mean square of 2.46. On their own k-mesh, these sums have 0.42 states per eV and atom at the Fermi level.", "The resistivity times λ is 29.9 × 10⁻¹⁶ Ω m² in the ab plane and 30.5 along c, with a harmonic mean of 30.1."]}, "run_times": {"this_property": ["r²SCAN single point with band energies, 9 runs (18 atoms, 175 k-points): from 13 s (bands at 35 k-points) to 59 s (bands at 768 k-points) on 16 vCPUs (AMD EPYC), summing to 4.8 min.", "BoltzTraP2, band interpolation and Boltzmann transport, 5 runs (18 atoms, 10 bands): from 4 s (35 irreducible k-points) to 10 s (768 irreducible k-points) on 4 vCPUs (AMD EPYC), summing to 29 s.", "Together these used 80 vCPU-minutes."]}}